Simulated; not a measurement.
{"formula": "La2Ru2Ir3B4", "space_group": "Fmmm", "property": "electric field gradients and quadrupole couplings", "method": {"name": "r²SCAN", "program": "dft", "known_error": "These runs use's own PAW data, which differ from the ground state's."}, "notes": ["The gradients are for atoms at rest. Vzz is the tensor's principal value of largest size. A coupling is the size of eQVzz/h, for the isotope's tabulated quadrupole moment Q (Stone, IAEA, INDC(NDS)-0833, 2021). A site's number counts its element's sites in the structure's order.", "Spin–orbit coupling is left out, which can move the gradients at and beside Ir. In our tests it moved some heavy elements' by next to nothing, and Bi's in Bi₂Se₃ by over half."], "caution": "Some of these results are doubtful; see the notes after them.", "values": {"sites": {"La": {"Vzz_1e21_V_per_m2": 22.0, "asymmetry": 0.95, "isotope": "139La", "quadrupole_coupling_size_MHz": 110, "highest_NQR_line_MHz": 21.2}, "Ru": {"Vzz_1e21_V_per_m2": 6.65, "asymmetry": 0.29, "isotope": "101Ru", "quadrupole_coupling_size_MHz": 74.0, "highest_NQR_line_MHz": 21.8}, "Ir1": {"Vzz_1e21_V_per_m2": 22.0, "asymmetry": 0.39, "Vzz_axis": "along a", "isotope": "191Ir", "quadrupole_coupling_size_MHz": 434, "highest_NQR_line_MHz": 222}, "Ir2": {"Vzz_1e21_V_per_m2": 32.3, "asymmetry": 0.2, "Vzz_axis": "along b", "isotope": "191Ir", "quadrupole_coupling_size_MHz": 638, "highest_NQR_line_MHz": 321}, "B": {"Vzz_1e21_V_per_m2": 0.7, "asymmetry": 0.56, "isotope": "11B", "quadrupole_coupling_size_MHz": 0.686, "highest_NQR_line_MHz": 0.36}}}, "structure": {"cell": {"a": 5.56, "b": 9.934, "c": 11.486}, "sites": [["La", "8i", 0, 0, 0.3611], ["Ru", "8e", 0.25, 0.25, 0], ["Ir", "4a", 0, 0, 0], ["Ir", "8f", 0.25, 0.25, 0.25], ["B", "16m", 0, 0.1647, 0.1279]], "relaxed_in": "r²SCAN", "starting_structure": "a calculated one from the Open Quantum Materials Database"}, "ground_state": {"method": "r²SCAN", "program": "dft", "energy_above_hull_meV_per_atom": 0, "magnetic_order": "none"}, "notes_on_the_results": {"notes": ["By Löwdin's projections in the DFT code, Ir1's d orbitals hold 7.80 electrons, and dxy + dx²−y² − (dxz + dyz)/2 − dz² is −0.28, with z along the axis of Vzz; Ir2's d orbitals hold 7.81 electrons, and dxy + dx²−y² − (dxz + dyz)/2 − dz² is −0.35, with z along the axis of Vzz. These counts move charge from anions to cations, so they compare only between sites with like neighbours, and to about 0.03 electron. A positive imbalance makes Vzz more positive, but uneven p orbitals, which aren't counted, often outweigh it.", "The gradient at Ir1 and Ir2 is less sure than the known error says.", "At La, Ru and B, a coarser mesh of k-points may change the gradient by up to a quarter, or by 0.04 × 10²¹ V/m² where it is small.", "Where the asymmetry is near 1, Vzz's sign and axis say little."]}, "run_times": {"this_property": ["r²SCAN single point with electric field gradients (11 atoms, 1,372 k-points): 84 s on 4 vCPUs (Intel Xeon).", "r²SCAN single point with electric field gradients on a coarser k-mesh as a check (11 atoms, 640 k-points): 47 s on 4 vCPUs (Intel Xeon).", "r²SCAN single point (11 atoms, 640 k-points): 15 s on 16 vCPUs (AMD EPYC).", "Together these used 13 vCPU-minutes."]}}